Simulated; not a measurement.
{"formula": "CoO", "space_group": "Fm-3m", "property": "relaxed structure and ground state", "method": {"name": "r²SCAN+D4", "program": "dft", "in_general": "The crystal is relaxed with density functional theory in a plane-wave PAW code, using r²SCAN+D4, with spin. That is r²SCAN, a meta-GGA functional, with the D4 correction for dispersion forces. DFT starts from a learned potential's guess (PET-MAD or PET-OMat) where that lies near the starting structure, and from the starting structure too where the guess goes far. A few collinear magnetic orders are tried wherever a moment survives, and the relaxation keeps the starting symmetry unless such an order lowers it. All this is at 0 K, for perfectly ordered crystals, without zero-point energy, spin–orbit coupling or a Hubbard U. D4 adds an attraction between pairs of atoms, whose strength goes by their elements, their numbers of neighbours and their estimated charges, and a term for triples. For many elements the pairs' strength can change abruptly with the number of neighbours, which put steps of up to 40 meV per atom in the energies of their measured crystals as we scaled the cells. Such steps turned up with Be, Na, Mg, K, Ca, Cr, Mn, Fe, Co, Ni, Rb, Sr, Tc, Ru, Pd, In, Sn, Cs, Ba, Eu, Re, Os, Tl and Pb, though seldom with some of them. Smaller ones, of up to about 7 meV per atom, also turned up with some of the other elements, most often Mo and W."}, "notes": ["The dispersion term of r²SCAN+D4 can change abruptly with an atom's number of neighbours. As we scaled measured crystals' cells, this put steps of up to 9 meV per atom in the energies of some with Co. We didn't check this crystal or its elements' references for such a step. One could make its cell and energy wrong."], "caution": "Some of these results are doubtful; see the notes after them.", "values": {"volume_Å3_per_atom": 9.4, "density_g_per_cm3": 6.62, "formation_energy_eV_per_atom": -1.106, "band_gap_eV": 0.84, "least_direct_gap_eV": 1.4, "magnetic_order": "antiferromagnetic", "net_spin_moment_μB_per_formula_unit": 0.0, "largest_atomic_spin_moment_μB": 2.5}, "structure": {"cell": {"a": 4.222}, "sites": [["Co", "4a", 0, 0, 0], ["O", "4b", 0.5, 0.5, 0.5]], "relaxed_in": "r²SCAN+D4", "starting_structure": "a measured one from the Crystallography Open Database", "before_relaxation": {"space_group": "Fm-3m", "cell": {"a": 4.263}, "sites": [["Co", "4a", 0, 0, 0], ["O", "4b", 0.5, 0.5, 0.5]]}}, "measured": ["Measured at an unlisted temperature: a = 4.263 Å (Sasaki et al., Proceedings of the Japan Academy Series B, 1979; COD 1533087). The relaxed volume is 2.9% smaller."], "notes_on_the_results": {"notes": ["Relaxed CoO: space group Fm-3m, 2 atoms in the primitive cell, 9.40 Å³ per atom, 6.62 g/cm³", "Neighbours: Co has 6 O at 2.11 Å [CoO₆ octahedron]. O has 6 Co at 2.11 Å. The shortest Co–Co distance is 2.99 Å.", "Formation energy: −1.106 eV per atom, from ferromagnetic fcc Co (space group Fm-3m; r²SCAN+D4 puts this form 26 meV per atom lower than hcp Co) and O₂ molecules.", "Magnetism: antiferromagnetic, with no net moment. Spins are opposed in half of the Co–Co pairs at 2.99 Å and in all at 4.22 Å. The spins form alternating (111) layers, 2.4 Å apart. The pairs that O bridges at over 140° are Co–O–Co at 4.22 Å (180°), all opposed. The moments within atomic spheres, whose radii are about 0.4 of each atom's shortest bond and so grow with it, are Co ±2.50 μB.", "This is the lowest state found from 15 collinear starts. On the structure to which parallel spins first relaxed, rougher runs with fewer k-points give the states these energies in meV per Co, by the share of Co–Co pairs that are opposed: this order (half at 2.97 Å and all at 4.20 Å), −347; 1/4 at 2.97 Å and half at 4.20 Å, −298; 2/3 at 2.97 Å and none at 4.20 Å, −51; 2/3 at 2.97 Å and 1/3 at 4.20 Å, −17.1; parallel, 0. With each relaxed and with the full k-points, this state lies 242 meV per Co below parallel spins. The list leaves out further states, from +17.8 up. In the list, the states at −51, −17.1 and 0 are metals.", "The starting symmetry leaves electrons in a partly filled degenerate level, which this order's lower symmetry splits. Parallel spins weren't found with it split alike, so the difference between the two isn't a coupling of spins alone, and isn't counted as one.", "This order strains the crystal by up to 0.3%, which is averaged out in the structure above.", "Band gap (r²SCAN+D4): 0.84 eV, indirect. The least direct gap is 1.40 eV. That is in the zone of the magnetic cell, which is twice as large as the crystal's primitive cell and folds its bands."]}, "run_times": {"this_calculation": ["r²SCAN+D4 single point, 21 runs: from 1 s (2 atoms, 432 k-points, spin-polarised) to 64 s (4 atoms, 512 k-points, spin-polarised, light settings) on 4 vCPUs (Intel Xeon), summing to 4.1 min.", "r²SCAN+D4 relaxation, 3 runs (2 atoms, spin-polarised): from 18 s (17×17×17 k-mesh, 5 steps) to 77 s (17×17×17 k-mesh, 10 steps) on 4 vCPUs (Intel Xeon), summing to 2.9 min.", "r²SCAN+D4 relaxation, 2 runs (spin-polarised, 6 steps): 10 s (4 atoms, 500 k-points) and 26 s (2 atoms, 23×23×23 k-mesh) on 16 vCPUs (Intel Xeon).", "r²SCAN+D4 relaxation, with its SCF unconverged (4 atoms, 500 k-points, spin-polarised): 16 s on 4 vCPUs (Intel Xeon).", "r²SCAN+D4 single point with band energies, 3 runs (4 atoms, 1,323 k-points, spin-polarised): from 27 s (bands at 302 k-points) to 65 s (bands at 7 k-points) on 4 vCPUs (Intel Xeon), summing to 2.0 min.", "Together these used 47 vCPU-minutes."]}}